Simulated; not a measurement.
{"formula": "BaAg2SnF8", "space_group": "P2/m", "property": "large polarons", "method": {"name": "r²SCAN, by Fröhlich's model and Feynman's solution of it, from the band masses, the Born charges and the vibrations at Γ", "program": "dft", "known_error": "In our tests on six simple semiconductors and halides, the electrons' coupling lay within 20% of the value that follows from measurements in five (listed by Devreese, arXiv:cond-mat/0004497) and was half of it in CuCl (whose measured phonon we took from memory), and holes, edges of d or f bands and compounds of Pb, Bi or Po weren't tested."}, "notes": ["Spin–orbit coupling is left out. Where an edge is made of the levels of Sn, other than s levels, it can change that carrier's mass severalfold, and the other values change with the mass.", "Masses are in electron masses, at the polar phonons' energy from each band edge, and α is the Fröhlich coupling. The model leaves out short-range forces, which can trap a carrier whatever its α.", "The remaining notes are on the crystal's structure and ground state.", "r²SCAN puts Cu's and Ag's filled d levels too high, so such a compound's gap is typically 1 to 2 eV too narrow, and can close."], "caution": "Some of these results are doubtful; see the notes after them.", "structure": {"cell": {"a": 4.48, "b": 7.812, "c": 5.542, "beta": 97.31}, "sites": [["Ag", "2i", 0, 0.2487, 0], ["Ba", "1g", 0.5, 0, 0.5], ["Sn", "1h", 0.5, 0.5, 0.5], ["F", "2m", 0.0308, 0, 0.7558], ["F", "2n", 0.1166, 0.5, 0.2816], ["F", "4o", 0.3897, 0.3091, 0.7092]], "relaxed_in": "r²SCAN", "starting_structure": "a calculated one from the Alexandria database"}, "values": {"electron_frohlich_coupling": 4.52, "electron_polaron_binding_meV": 152, "electron_polaron_mass_m_e": 1.7, "hole_frohlich_coupling": 17.2, "hole_polaron_binding_meV": null, "hole_polaron_mass_m_e": null, "mean_longitudinal_polar_phonon_meV": 31}, "ground_state": {"method": "r²SCAN", "program": "dft", "energy_above_hull_meV_per_atom": 73, "magnetic_order": "none"}, "notes_on_the_results": {"notes": ["ε∞ is 2.50 and ε₀ is 8.44, and 1/ε∞ − 1/ε₀, as a mean over directions, is 0.277. The longitudinal polar modes that screen most lie between 9 and 71 meV. One mean stands for them only roughly.", "Electrons, at Γ: the conductivity mass is 0.55, and α uses ⟨√m⟩² = 0.55. Summed over the polar modes, α is 4.52, and with a mean phonon of 31 meV the length √(ħ/2mω) is 14.9 Å. The polaron is bound by 152 meV, and its mass is 1.7.", "Holes, at Γ: the conductivity mass is 5.1, and α uses ⟨√m⟩² = 7.4. Summed over the polar modes, α is 17.25, and with a mean phonon of 30 meV the length √(ħ/2mω) is 4.1 Å. The polaron is bound by 1050 meV, and its mass is 32000. With the band's anisotropy, the coupling is taken to add to the polaron's mass as α = 24.14 would in a round band. By direction and band, the masses run from about 2.1 to 32 or more, so one mass stands for them only roughly. The polaron's binding and mass count as no value, since so strongly coupled a carrier may well trap itself and hop, which a large polaron's model doesn't describe."]}, "run_times": {"this_property": ["r²SCAN DFPT Γ-point phonons, permittivity and Born charges with their ground state (12 atoms, 84 k-points, further k-points of its own for the field's response): 1.7 min on 16 vCPUs (Intel Xeon).", "r²SCAN single point with band energies (12 atoms, 48 k-points, bands at 105 k-points): 11 s on 16 vCPUs (Intel Xeon).", "Together these used 30 vCPU-minutes."]}}